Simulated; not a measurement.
{"formula": "Y6SbP3S2", "space_group": "C2/m", "property": "orbital make-up of the electronic states", "method": {"name": "r²SCAN, with Löwdin's projections of the states", "program": "our DFT code", "known_error": "In our tests on 61 crystals, our DFT code and VASP agreed within 0.05 eV on a centre and 1 point on a share nine times in ten, but another choice of orbitals often changes a share by 10 to 60% of itself, and typically moves a centre by 0.1 eV, or by 0.3 for an early metal's d and 0.7 for a metal's p."}, "notes": ["Our DFT code projects the states on free atoms' orbitals, made orthogonal by Löwdin's method, and our own script averages over energy, so counts and shares are approximate.", "A shell's centre is the mean energy of the middle 80% of its filled states, over all its element's atoms, and its marks are the means around their 10% and 90% points. Its count includes its share of the bonds, so a formally empty shell has one too.", "Energies are from the Fermi level, and states are counted down to −17 eV. A shell may have gaps between its marks, so its centre is a mean and needn't be a level. Weight in a distant band can pull a mark far out, and the centre too.", "Densities of states are of both spins, and are converged to about 5%, except beside narrow peaks and in dips. Those at the Fermi level are averaged over about 0.1 eV, so beside a steep edge they take in its tail.", "The rest of the states lies in shells that aren't named, such as most elements' outer s, or in no orbital, as between the atoms. Most metals' empty p shells aren't projected on, so their neighbours' counts and shares take in part of that weight.", "The d shell of Y is wide enough to take in part of the neighbours' states, so its weight in the filled states and at the Fermi level can be too high.", "These states are calculated without spin–orbit coupling, which would split Sb 5p."], "structure": {"cell": {"a": 17.678, "b": 4.039, "c": 8.136, "beta": 103.7}, "sites": [["Y", "4i", 0.1652, 0, 0.5888], ["Y", "4i", 0.1734, 0, 0.0803], ["Y", "4i", 0.4989, 0, 0.267], ["Sb", "2a", 0, 0, 0], ["P", "2c", 0, 0, 0.5], ["P", "4i", 0.3336, 0, 0.1695], ["S", "4i", 0.3304, 0, 0.6621]], "relaxed_in": "r²SCAN", "starting_structure": "a calculated one from the Alexandria database"}, "values": {"filled_shells": {"Y 4d": {"electrons_per_atom": 2.0, "centre_eV": null, "lower_mark_eV": null, "upper_mark_eV": -0.8}, "Sb 5s": {"electrons_per_atom": 1.5, "centre_eV": -9.7, "lower_mark_eV": -10.0, "upper_mark_eV": -8.7}, "Sb 5p": {"electrons_per_atom": 3.8, "centre_eV": -2.7, "lower_mark_eV": -4.4, "upper_mark_eV": -1.6}, "P 3p": {"electrons_per_atom": 4.0, "centre_eV": -3.28, "lower_mark_eV": -4.5, "upper_mark_eV": -2.4}, "S 3p": {"electrons_per_atom": 4.8, "centre_eV": -4.89, "lower_mark_eV": -5.7, "upper_mark_eV": -3.5}}, "states_at_the_fermi_level_per_eV_per_atom": 0.28, "mean_states_per_eV_per_atom_in_ranges_from_the_fermi_level": {"−1.5 to 0 eV": 0.14, "−0.3 to 0 eV": 0.24, "0 to 0.3 eV": 0.3, "0 to 1.5 eV": 0.43}, "shares_at_the_fermi_level_percent": {"Y 4d": 81, "P 3p": 6, "S 3p": 4, "Sb 5p": 4, "the rest": 6}, "states_at_the_fermi_level_per_eV_per_atom_of_its_element": {"Y 4d": 0.45, "Sb 5s": 0.002, "Sb 5p": 0.12, "P 3p": 0.069, "S 3p": 0.063}}, "ground_state": {"method": "r²SCAN", "program": "our DFT code", "energy_above_hull_meV_per_atom": 42, "magnetic_order": "none"}, "notes_on_the_results": {"notes": ["Part of Y 4d lies far down, among the s bands, which pull its lower mark down to −9.5 eV, and can pull its centre too, which comes out at −3.71 eV, so neither is given as a value.", "Within 1.5 eV of the Fermi level the density of states, per eV and atom and averaged over about 0.1 eV, is highest (0.63) at the upper end of that range. Within 1.5 eV of the Fermi level it is lowest (0.072) at −1.00 eV."]}, "run_times": {"this_property": ["Our DFT code, r²SCAN single point with density of states (12 atoms, 405 k-points, 2,601-point k-mesh for the density of states): 2.1 min on 16 vCPUs (Intel Xeon)."]}}